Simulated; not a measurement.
{"material": "TaIr on InGaP₂(001)", "family": "metallic compounds on III–V and II–VI semiconductors", "design": {"semiconductor": "InGaP2", "face": "(001)", "contact": "TaIr"}, "name": "TaIr on InGaP₂(001)", "semiconductor": "InGaP2", "semiconductor_face": "(001)", "contact": "TaIr", "contact_structure": "relaxed from COD 1523600", "contact_space_group": "Pmma", "spin": "none, so any magnetic order is left out", "terminating_element": null, "segregated_element": null, "method": "Periodic cells of alternating semiconductor and contact, each with two interfaces and its own orientation of the contact, which takes the strain. The learned potential PET-MAD chose each cell's endings and arrangement. Our DFT code then relaxed all but the semiconductor's middle in r²SCAN (PAW, 480 eV). A barrier joins r²SCAN's Fermi level to the bulk's HSE06 band edges through the electrostatic potential in that middle, with spin–orbit coupling in the valence edge. It and the interface energy are means of the cell's two interfaces. The interface energy is against the bulk semiconductor and the strained contact, whose strain energy is the learned potential's, at the chemical potentials given, which are in the middle of any range that is left free, and against the pure element for any added atoms. That with no reservoir has each cell at the potentials that favour it least, of those that the two crystals allow with the difference between the two mixed elements held as given. A relaxation has settled once its forces are under 0.12 eV/Å and the next step promises under 0.03 eV, or once they are under 0.35 eV/Å and two steps have gained under 0.03 eV.", "check_against_measurements": {"summary": "This method failed its comparison with measurements on such contacts. Against 47 published barriers of cleanly laid contacts on III–V crystals, nearly all pure metals and two on an antimony-covered face, it was 0.30 eV off (root mean square), and 0.19 eV too low on average. The difference between two contacts on one crystal was 0.22 eV off, which is worse than the 0.17 eV of predicting none, though the difference between two semiconductors under one metal did beat that. These compounds, the ordered alloys and interface energies are unchecked. So these values are this method's, and aren't known to be a real contact's.", "properties": {}}, "notes": ["with one cell, the barrier is that of the arrangement found, and another search could give a different one", "every interface is clean and at 0 K; the search lets the outer 3 to 4 Å of each crystal mix, which for a reactive metal can take up most or all of the contact, as that may be only 11 Å thick", "the search is short and can miss the lowest arrangement, and the barriers have no image lowering or band bending", "the k-mesh is shifted to leave out the zone's centre, so states at a band's very edge aren't sampled; a negative barrier means that the Fermi level lies in the band, and its size is rough", "VASP supplied the band edges' small steps from the k-mesh to the true extrema, and the spin–orbit shift", "the two mixed elements' chemical potentials differ as the energies of formation of InP and GaP do, or as nearly as the contact allows", "InGaP₂ is an ordered crystal, which stands for the alloy with equal parts"], "caution": "Some of these results are doubtful; see the notes after them.", "electron_barrier_eV": 0.64, "hole_barrier_eV": 1.09, "hse06_band_gap_eV": 1.73, "interface_energy_J_per_m2": 0.71, "interface_energy_with_no_reservoir_J_per_m2": 0.85, "values_are": "means over the cells", "cells_without_a_result": 0, "barrier_standard_error_eV": 0.14, "barrier_standard_error_is": "from the 0.14 eV by which such a contact's cells usually scatter", "chemical_potentials_against_the_elements_eV": {"In": -0.35, "Ga": -0.64, "P": -0.35, "Ta": -0.64, "Ir": -0.64}, "cells": [{"contact_face": "(100)", "contact_strains_percent": [-1.1, -2.3], "area_angstrom2": 80.1, "formula": "Ga20In21Ir36P45Ta36", "electron_barrier_eV": 0.64, "hole_barrier_eV": 1.09, "interface_energy_J_per_m2": 0.71, "k_mesh": [6, 2, 1], "largest_force_eV_per_angstrom": 0.118, "relaxation_settled": true, "thickest_mixed_layer_angstrom": 0.0, "contact_atoms": 72, "contact_atoms_over_3.6_angstrom_from_the_semiconductors": 48, "structure_from_the_learned_potential": {"lattice_angstrom": [[4.002, 4.002, 0.0], [-12.006, 8.004, 0.0], [-4.742, 2.286, 39.044]], "species": ["Ta", "Ta", "Ta", "Ta", "Ta", "Ta", "Ir", "Ir", "Ir", "Ir", "Ir", "Ir", "Ir", "Ir", "Ir", "Ir", "Ir", "Ir", "Ta", "Ta", "Ta", "Ta", "Ta", "Ta", "P", "P", "P", "P", "P", "In", "In", "In", "In", "In", "P", "P", "P", "P", "P", "Ga", "Ga", "Ga", "Ga", "Ga", "P", "P", "P", "P", "P", "In", "In", "In", "In", "In", "P", "P", "P", "P", "P", "Ga", "Ga", "Ga", "Ga", "Ga", "P", "P", "P", "P", "P", "In", "In", "In", "In", "In", "P", "P", "P", "P", "P", "Ga", "Ga", "Ga", "Ga", "Ga", "P", "P", "P", "P", "P", "In", "In", "In", "In", "In", "P", "P", "P", "P", "P", "Ga", "Ga", "Ga", "Ga", "Ga", "In", "P", "P", "P", "P", "P", "Ta", "Ta", "Ta", "Ta", "Ta", "Ta", "Ir", "Ir", "Ir", "Ir", "Ir", "Ir", "Ir", "Ir", "Ir", "Ir", "Ir", "Ir", "Ta", "Ta", "Ta", "Ta", "Ta", "Ta", "Ta", "Ta", "Ta", "Ta", "Ta", "Ta", "Ir", "Ir", "Ir", "Ir", "Ir", "Ir", "Ir", "Ir", "Ir", "Ir", "Ir", "Ir", "Ta", "Ta", "Ta", "Ta", "Ta", "Ta"], "cartesian_positions_angstrom": [[-0.993, 0.862, -16.047], [1.008, 2.858, -16.031], [-7.653, 7.503, -15.984], [-4.333, 4.179, -15.987], [-5.644, 9.491, -15.967], [-2.325, 6.175, -15.957], [-8.292, 10.199, -15.465], [-10.271, 8.202, -15.406], [0.375, 5.559, -15.422], [-1.639, 3.542, -15.421], [-6.96, 4.885, -15.377], [-4.961, 6.856, -15.375], [0.06, 1.884, -13.698], [2.125, 3.842, -13.678], [-6.72, 8.62, -13.602], [-8.587, 6.515, -13.591], [-1.204, 7.162, -13.599], [-3.333, 5.234, -13.588], [-7.33, 11.261, -13.2], [-0.585, 4.504, -13.109], [-3.947, 7.878, -13.081], [-9.346, 9.292, -13.093], [-2.549, 2.471, -13.063], [-5.973, 5.906, -13.032], [-9.519, 7.438, -11.53], [1.304, 4.292, -11.53], [-5.83, 7.991, -11.486], [-2.071, 7.875, -11.484], [-2.458, 4.393, -11.483], [-9.951, 10.026, -10.243], [-1.989, 2.198, -9.973], [-6.008, 5.952, -9.884], [-1.995, 6.09, -9.67], [-6.015, 9.824, -9.676], [0.082, 2.011, -8.512], [-8.128, 10.009, -8.372], [0.083, 6.034, -8.3], [-7.954, 5.964, -8.261], [-4.062, 6.024, -8.255], [-8.044, 8.026, -7.018], [-3.984, 4.007, -6.974], [-4.009, 8.004, -6.938], [-0.013, 0.034, -7.101], [0.05, 3.968, -7.078], [-10.044, 8.005, -5.742], [-1.986, 7.995, -5.69], [-6.038, 8.014, -5.708], [2.02, 4.004, -5.745], [-1.952, 3.997, -5.738], [-6.003, 10.005, -4.164], [-2.001, 6.003, -4.164], [-6.003, 6.003, -4.164], [2.001, 2.001, -4.164], [-2.001, 2.001, -4.164], [-8.004, 6.003, -2.616], [0.0, 6.003, -2.616], [-4.002, 6.003, -2.616], [-8.004, 10.005, -2.616], [0.0, 2.001, -2.616], [-8.004, 8.004, -1.308], [-4.002, 4.002, -1.308], [-4.002, 8.004, -1.308], [0.0, 0.0, -1.308], [0.0, 4.002, -1.308], [-10.005, 8.004, 0.0], [-2.001, 8.004, 0.0], [-6.003, 8.004, 0.0], [2.001, 4.002, 0.0], [-2.001, 4.002, 0.0], [-6.003, 10.005, 1.549], [-2.001, 6.003, 1.549], [-6.003, 6.003, 1.549], [2.001, 2.001, 1.549], [-2.001, 2.001, 1.549], [-8.004, 6.003, 3.098], [0.0, 6.003, 3.098], [-4.002, 6.003, 3.098], [-8.004, 10.005, 3.098], [0.0, 2.001, 3.098], [-8.004, 8.004, 4.406], [-4.002, 4.002, 4.406], [-4.002, 8.004, 4.406], [0.0, 0.0, 4.406], [0.0, 4.002, 4.406], [-10.016, 8.044, 5.713], [-1.996, 7.967, 5.718], [-5.995, 7.99, 5.656], [1.98, 4.003, 5.768], [-1.982, 3.982, 5.746], [-5.993, 9.995, 7.153], [-6.03, 6.008, 7.183], [-1.977, 5.975, 7.302], [1.967, 2.003, 7.344], [-2.015, 2.005, 7.339], [-4.051, 6.119, 8.734], [-7.917, 9.791, 8.749], [-8.025, 6.064, 8.734], [-0.022, 6.294, 8.916], [-0.044, 1.805, 8.922], [-4.072, 8.095, 9.951], [-7.75, 11.74, 10.005], [-4.291, 4.309, 10.173], [-7.9, 7.915, 10.2], [-0.731, 2.728, 11.047], [0.676, 5.234, 11.145], [-5.816, 7.943, 11.535], [-2.346, 8.233, 11.544], [-2.352, 4.526, 11.561], [-9.883, 7.648, 11.581], [2.784, 3.133, 11.707], [-7.784, 7.787, 13.153], [-4.392, 4.383, 13.165], [0.875, 3.107, 13.222], [-5.75, 9.767, 13.211], [-2.381, 6.384, 13.204], [-1.093, 1.104, 13.252], [-5.055, 7.041, 13.679], [-7.109, 5.155, 13.677], [-10.455, 8.506, 13.752], [-8.355, 10.388, 13.763], [0.236, 5.777, 13.788], [-1.74, 3.719, 13.808], [-8.728, 6.776, 15.51], [-3.452, 5.447, 15.509], [-6.754, 8.77, 15.517], [-1.416, 7.438, 15.517], [1.917, 4.097, 15.558], [-0.073, 2.091, 15.573], [-4.052, 8.137, 16.054], [-6.058, 6.145, 16.088], [-7.364, 11.475, 16.132], [-0.732, 4.791, 16.122], [-9.381, 9.479, 16.139], [-2.732, 2.797, 16.144], [-6.416, 9.091, 18.077], [-1.741, 0.433, 18.101], [-5.108, 3.77, 18.07], [-8.426, 7.1, 18.081], [0.256, 2.439, 18.115], [-3.1, 5.765, 18.063], [-9.041, 9.811, 18.693], [-0.379, 5.143, 18.677], [-7.732, 4.468, 18.646], [-11.043, 7.806, 18.694], [-2.387, 3.14, 18.682], [-5.726, 6.47, 18.659], [-7.392, 8.138, 20.504], [1.291, 3.467, 20.509], [-2.072, 6.796, 20.461], [-9.393, 6.133, 20.494], [-0.72, 1.462, 20.507], [-4.071, 4.791, 20.475], [-8.009, 10.834, 21.1], [-3.364, 2.147, 21.076], [-6.706, 5.505, 21.055], [-10.019, 8.843, 21.095], [-1.365, 4.152, 21.051], [-4.7, 7.501, 21.063]]}, "structure_relaxed_in_r2scan": {"lattice_angstrom": [[4.002, 4.002, 0.0], [-12.006, 8.004, 0.0], [-2.24, 4.922, 38.813]], "species": ["Ta", "Ta", "Ta", "Ta", "Ta", "Ta", "Ir", "Ir", "Ir", "Ir", "Ir", "Ir", "Ir", "Ir", "Ir", "Ir", "Ir", "Ir", "Ta", "Ta", "Ta", "Ta", "Ta", "Ta", "P", "P", "P", "P", "P", "In", "In", "In", "In", "In", "P", "P", "P", "P", "P", "Ga", "Ga", "Ga", "Ga", "Ga", "P", "P", "P", "P", "P", "In", "In", "In", "In", "In", "P", "P", "P", "P", "P", "Ga", "Ga", "Ga", "Ga", "Ga", "P", "P", "P", "P", "P", "In", "In", "In", "In", "In", "P", "P", "P", "P", "P", "Ga", "Ga", "Ga", "Ga", "Ga", "P", "P", "P", "P", "P", "In", "In", "In", "In", "In", "P", "P", "P", "P", "P", "Ga", "Ga", "Ga", "Ga", "Ga", "In", "P", "P", "P", "P", "P", "Ta", "Ta", "Ta", "Ta", "Ta", "Ta", "Ir", "Ir", "Ir", "Ir", "Ir", "Ir", "Ir", "Ir", "Ir", "Ir", "Ir", "Ir", "Ta", "Ta", "Ta", "Ta", "Ta", "Ta", "Ta", "Ta", "Ta", "Ta", "Ta", "Ta", "Ir", "Ir", "Ir", "Ir", "Ir", "Ir", "Ir", "Ir", "Ir", "Ir", "Ir", "Ir", "Ta", "Ta", "Ta", "Ta", "Ta", "Ta"], "cartesian_positions_angstrom": [[-0.937, 0.798, -15.988], [1.059, 2.797, -15.964], [-7.592, 7.426, -15.932], [-4.25, 4.11, -15.944], [-5.591, 9.414, -15.906], [-2.253, 6.133, -15.869], [-8.242, 10.139, -15.48], [-10.193, 8.13, -15.391], [0.464, 5.509, -15.431], [-1.58, 3.512, -15.443], [-6.88, 4.816, -15.411], [-4.892, 6.8, -15.394], [0.135, 1.817, -13.683], [2.225, 3.766, -13.652], [-6.701, 8.578, -13.603], [-8.513, 6.41, -13.613], [-1.124, 7.092, -13.602], [-3.285, 5.188, -13.586], [-7.262, 11.173, -13.21], [-0.528, 4.458, -13.101], [-3.89, 7.814, -13.07], [-9.322, 9.215, -13.045], [-2.511, 2.436, -13.034], [-5.91, 5.836, -13.031], [-9.379, 7.317, -11.575], [1.342, 4.334, -11.53], [-5.774, 7.931, -11.509], [-2.019, 7.802, -11.492], [-2.393, 4.395, -11.487], [-9.992, 10.042, -10.3], [-2.01, 2.215, -9.939], [-6.02, 5.899, -9.904], [-2.0, 6.078, -9.638], [-6.045, 9.746, -9.714], [0.076, 2.016, -8.503], [-8.145, 10.006, -8.399], [0.071, 6.007, -8.265], [-7.984, 5.955, -8.279], [-4.076, 6.014, -8.247], [-8.047, 8.028, -7.041], [-3.996, 3.999, -6.967], [-4.022, 8.004, -6.947], [-0.012, 0.019, -7.11], [0.05, 3.947, -7.053], [-10.038, 8.004, -5.738], [-2.003, 7.996, -5.682], [-6.046, 8.014, -5.703], [2.028, 4.0, -5.731], [-1.965, 4.001, -5.722], [-6.003, 10.005, -4.164], [-2.001, 6.003, -4.164], [-6.003, 6.003, -4.164], [2.001, 2.001, -4.164], [-2.001, 2.001, -4.164], [-8.004, 6.003, -2.616], [0.0, 6.003, -2.616], [-4.002, 6.003, -2.616], [-8.004, 10.005, -2.616], [0.0, 2.001, -2.616], [-8.004, 8.004, -1.308], [-4.002, 4.002, -1.308], [-4.002, 8.004, -1.308], [0.0, 0.0, -1.308], [0.0, 4.002, -1.308], [-10.005, 8.004, 0.0], [-2.001, 8.004, 0.0], [-6.003, 8.004, 0.0], [2.001, 4.002, 0.0], [-2.001, 4.002, 0.0], [-6.003, 10.005, 1.549], [-2.001, 6.003, 1.549], [-6.003, 6.003, 1.549], [2.001, 2.001, 1.549], [-2.001, 2.001, 1.549], [-8.004, 6.003, 3.098], [0.0, 6.003, 3.098], [-4.002, 6.003, 3.098], [-8.004, 10.005, 3.098], [0.0, 2.001, 3.098], [-8.004, 8.004, 4.406], [-4.002, 4.002, 4.406], [-4.002, 8.004, 4.406], [0.0, 0.0, 4.406], [0.0, 4.002, 4.406], [-10.013, 8.044, 5.702], [-1.999, 7.969, 5.717], [-5.996, 7.992, 5.657], [1.981, 4.007, 5.753], [-1.982, 3.985, 5.738], [-5.995, 10.003, 7.155], [-6.024, 6.007, 7.198], [-1.968, 5.971, 7.311], [1.983, 2.011, 7.334], [-2.01, 2.006, 7.342], [-4.042, 6.136, 8.743], [-7.914, 9.822, 8.758], [-8.029, 6.094, 8.733], [-0.022, 6.318, 8.914], [-0.02, 1.824, 8.904], [-4.084, 8.123, 9.937], [-7.712, 11.774, 10.018], [-4.282, 4.321, 10.186], [-7.894, 7.941, 10.21], [-0.718, 2.743, 11.016], [0.598, 5.301, 11.163], [-5.793, 7.962, 11.548], [-2.387, 8.254, 11.557], [-2.299, 4.506, 11.591], [-9.894, 7.673, 11.59], [2.795, 3.123, 11.718], [-7.788, 7.811, 13.152], [-4.402, 4.398, 13.136], [0.892, 3.144, 13.192], [-5.758, 9.798, 13.178], [-2.391, 6.402, 13.166], [-1.091, 1.143, 13.207], [-5.041, 7.034, 13.658], [-7.133, 5.184, 13.665], [-10.491, 8.558, 13.744], [-8.338, 10.404, 13.785], [0.244, 5.769, 13.827], [-1.73, 3.705, 13.819], [-8.744, 6.788, 15.505], [-3.459, 5.438, 15.518], [-6.758, 8.763, 15.538], [-1.438, 7.446, 15.504], [1.909, 4.108, 15.544], [-0.102, 2.113, 15.585], [-4.068, 8.146, 15.945], [-6.06, 6.14, 16.0], [-7.353, 11.496, 16.059], [-0.734, 4.814, 16.085], [-9.387, 9.506, 16.068], [-2.732, 2.819, 16.117], [-6.145, 9.371, 18.002], [-1.483, 0.708, 17.993], [-4.844, 4.048, 17.972], [-8.169, 7.379, 17.99], [0.525, 2.716, 18.027], [-2.842, 6.059, 17.98], [-8.803, 10.058, 18.562], [-0.161, 5.392, 18.564], [-7.5, 4.721, 18.522], [-10.827, 8.043, 18.586], [-2.154, 3.389, 18.569], [-5.504, 6.712, 18.544], [-7.114, 8.414, 20.356], [1.563, 3.746, 20.368], [-1.797, 7.078, 20.353], [-9.1, 6.429, 20.359], [-0.432, 1.751, 20.378], [-3.777, 5.077, 20.33], [-7.745, 11.114, 20.945], [-3.114, 2.417, 20.912], [-6.438, 5.772, 20.915], [-9.744, 9.111, 20.944], [-1.096, 4.428, 20.956], [-4.431, 7.767, 20.898]]}}], "notes_on_the_results": {"notes": ["in cell 1 the two interfaces together are rich in the semiconductor's anions, as the search could choose among a face's endings and add atoms; a real contact with fewer to draw on could have another barrier", "the search could add or remove atoms at the chemical potentials given, as if from a reservoir, and the interface energy includes what that gained; had the two crystals been their only source, with pure elements left over or the alloy's proportions shifted, the same cells would give 0.85 J/m², or less if those elements reacted in turn", "along (001) this ordered alloy is a stack of pure planes, and the search tried only three of each face's four endings, so which parent compound's layer meets the contact, and a surplus of up to a plane, may come from that limit or from only a slight preference"]}, "run_times": ["structure search with the learned potential PET-MAD, 3 runs (158 to 230 atoms): 1,011 to 1,425 s each on 16 vCPUs (AMD EPYC).", "r²SCAN relaxation in our DFT code (158 atoms): 782 s on 16 vCPUs (Intel Xeon).", "r²SCAN single point in our DFT code (158 atoms): 907 s on 16 vCPUs (AMD EPYC)."]}